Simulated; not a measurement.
{"material": "amorphous Mg₀.₇Nb₀.₃O₁.₂₄N₀.₁₄ on GaN", "family": "amorphous insulators on GaN and silicon carbide", "design": {"channel": "GaN", "host": "Mg", "guest": "Nb", "share": 0.3, "nitrogen": 0.1}, "what": "one cell of amorphous Mg₀.₇Nb₀.₃O₁.₂₄N₀.₁₄", "formula": "Mg35Nb15N7O62", "method": "Quenched from the melt with the learned potential PET-MAD, which also gave the vibrations, and relaxed with its cell in r²SCAN (our DFT code). The gap with vibrations is from one snapshot, so its difference from the gap at rest is noisy. A gap is at Γ. It passes over one filled level for every 20 anions, and up to as many empty ones that are spread over fewer than ten atoms. The optical permittivity is from r²SCAN in VASP.", "check_against_measurements": {"summary": "Barriers for holes were compared with 18 photoemission values from three groups, mostly of simple oxides on GaN. A change of insulator within one group's values was 0.63 eV off, against 1.03 eV for predicting no change, but among the metal oxides alone it was hardly better than predicting no change. Barriers for electrons failed the same check (1.6 eV off, no better than no change), and oxynitrides, the interface's own dipole and the other properties are unchecked.", "properties": {"barrier for holes": {"bar": "missed, with an error in a change of 0.63 eV, where 0.5 was allowed and predicting no change gives 1.03", "least_change_taken_as_resolved": "0.65 eV"}}, "failed": {"barrier for electrons": "an error in a change of 1.63 eV, against a bar of 0.50 and 1.60 for predicting no change"}}, "known_limit": "Against 12 measured cases on GaN and SiC, ten of this method's conduction edges were within about 0.8 eV, as often high as low. MgO's was about 3 eV too low, and that of an oxide of Al and Ti 1.5 eV too high. So a change in the barrier for electrons between insulators was no better than predicting none.", "caveats": ["By our own rule, a cell is partly crystallised if its cations' strongest Bragg peak is over half a perfect crystal's. Glassy ones have 0.15 to 0.4 of it, and some lie between.", "The hybrid's gaps of these glasses can miss those of real films by about 2 eV either way. Silica's is 9.9 eV against a measured 8.9 (Afanas'ev and Stesmans, 2000), and MgO's barriers on GaN are 2.3 eV for holes and 0.1 for electrons, against a measured 1.2 and 2.8 (Supardan and colleagues, 2019)."], "quench_ps": 14.4, "partly_crystallised": false, "density_g_cm3": 3.679, "optical_permittivity_zz": 3.711, "gap_ev": {"r2scan": 3.103, "hse06": 4.015, "dielectric_dependent_pbe0": 4.935, "dielectric_dependent_pbe0_with_vibrations": 4.811}, "cations": {"Mg": {"anions_around": 4.571, "median_bond_angstrom": 2.032}, "Nb": {"anions_around": 5.467, "median_bond_angstrom": 1.964}}, "largest_force_left_ev_angstrom": 0.047, "structure_from_learned_potential": {"lattice_angstrom": [[11.48, 0.0, 0.0], [0.0, 11.48, 0.0], [0.0, 0.0, 11.48]], "sites_fractional": [["Nb", 0.3934, 0.4918, 0.7472], ["Mg", 0.0973, 0.8341, 0.8285], ["Nb", 0.8873, 0.736, 0.647], ["Mg", 0.878, 0.3029, 0.3634], ["Nb", 0.9442, 0.4844, 0.6621], ["O", 0.0414, 0.6668, 0.3452], ["O", 0.8929, 0.0086, 0.0831], ["O", 0.4863, 0.8391, 0.7918], ["O", 0.7394, 0.2154, 0.3964], ["Mg", 0.0932, 0.6565, 0.1706], ["O", 0.1202, 0.2019, 0.7606], ["Mg", 0.7717, 0.7737, 0.8771], ["O", 0.3991, 0.0688, 0.2256], ["N", 0.35, 0.3063, 0.2035], ["Mg", 0.6011, 0.5076, 0.2303], ["Mg", 0.3645, 0.7474, 0.1726], ["O", 0.3166, 0.5407, 0.6181], ["Mg", 0.756, 0.6185, 0.4002], ["O", 0.7036, 0.9316, 0.8879], ["Mg", 0.2171, 0.0606, 0.8185], ["O", 0.2478, 0.1055, 0.4242], ["O", 0.6789, 0.1616, 0.1026], ["O", 0.0321, 0.252, 0.981], ["O", 0.1478, 0.8921, 0.401], ["O", 0.6127, 0.3381, 0.2347], ["O", 0.6726, 0.7863, 0.4087], ["Mg", 0.0154, 0.5914, 0.9098], ["O", 0.2451, 0.8706, 0.1824], ["Nb", 0.2601, 0.0084, 0.2742], ["N", 0.1218, 0.4058, 0.2888], ["O", 0.4175, 0.4716, 0.0242], ["O", 0.3387, 0.5079, 0.3935], ["Mg", 0.6381, 0.412, 0.7158], ["O", 0.8517, 0.6428, 0.9454], ["O", 0.9993, 0.5377, 0.0871], ["O", 0.9172, 0.8143, 0.4985], ["O", 0.8392, 0.468, 0.3414], ["O", 0.9464, 0.2917, 0.6427], ["Mg", 0.4865, 0.2061, 0.2675], ["Nb", 0.7422, 0.3029, 0.1179], ["O", 0.0228, 0.4244, 0.8205], ["Nb", 0.272, 0.4639, 0.2493], ["Nb", 0.0738, 0.219, 0.5731], ["Mg", 0.3216, 0.7719, 0.8608], ["Mg", 0.6217, 0.7735, 0.2292], ["Nb", 0.5134, 0.8611, 0.448], ["Mg", 0.7753, 0.4896, 0.914], ["Mg", 0.2586, 0.5583, 0.9844], ["Nb", 0.5392, 0.8839, 0.9555], ["O", 0.5319, 0.6402, 0.1495], ["O", 0.4573, 0.3365, 0.7436], ["O", 0.8896, 0.2654, 0.1919], ["O", 0.1636, 0.6949, 0.9156], ["Mg", 0.977, 0.0874, 0.9539], ["O", 0.5947, 0.1416, 0.7328], ["O", 0.2435, 0.8918, 0.7514], ["Mg", 0.0381, 0.372, 0.1193], ["Mg", 0.7266, 0.0418, 0.7649], ["O", 0.0141, 0.814, 0.1786], ["O", 0.7834, 0.7095, 0.2243], ["O", 0.4947, 0.7373, 0.555], ["O", 0.6051, 0.9966, 0.4651], ["Mg", 0.8411, 0.5962, 0.1162], ["Mg", 0.2201, 0.4563, 0.5092], ["O", 0.888, 0.9481, 0.3198], ["Mg", 0.9995, 0.5082, 0.3778], ["Mg", 0.8904, 0.2853, 0.819], ["N", 0.1312, 0.0861, 0.2066], ["O", 0.4838, 0.0339, 0.9207], ["O", 0.2562, 0.4446, 0.8324], ["O", 0.7383, 0.7395, 0.7112], ["Nb", 0.1508, 0.3102, 0.8798], ["O", 0.4099, 0.6188, 0.8612], ["Nb", 0.0115, 0.8263, 0.3533], ["O", 0.8061, 0.4366, 0.7524], ["Mg", 0.4648, 0.5739, 0.5013], ["Mg", 0.3983, 0.9382, 0.6902], ["N", 0.2925, 0.2105, 0.9155], ["Nb", 0.5446, 0.5792, 0.9877], ["Nb", 0.4642, 0.1812, 0.8266], ["O", 0.3577, 0.1063, 0.7064], ["O", 0.5384, 0.5424, 0.6652], ["Mg", 0.7338, 0.0243, 0.0294], ["O", 0.0153, 0.2152, 0.4176], ["Mg", 0.7712, 0.928, 0.4575], ["Mg", 0.165, 0.2301, 0.3212], ["O", 0.6415, 0.8913, 0.0983], ["Mg", 0.568, 0.709, 0.7097], ["N", 0.9917, 0.6326, 0.725], ["Mg", 0.9354, 0.021, 0.6885], ["O", 0.602, 0.5182, 0.4016], ["O", 0.6081, 0.4803, 0.8777], ["O", 0.105, 0.9779, 0.9282], ["O", 0.0524, 0.4634, 0.5351], ["Mg", 0.948, 0.0922, 0.2283], ["O", 0.698, 0.4935, 0.085], ["O", 0.5083, 0.2619, 0.9682], ["Mg", 0.6691, 0.1386, 0.5486], ["O", 0.4071, 0.8072, 0.0123], ["O", 0.2017, 0.3927, 0.0395], ["O", 0.8486, 0.5875, 0.5575], ["O", 0.9457, 0.8605, 0.7493], ["Nb", 0.629, 0.3396, 0.4277], ["O", 0.4632, 0.8181, 0.2994], ["O", 0.8015, 0.3272, 0.9678], ["Mg", 0.1125, 0.9328, 0.0919], ["O", 0.3791, 0.9369, 0.5225], ["O", 0.6791, 0.3253, 0.5815], ["Mg", 0.3605, 0.1828, 0.5367], ["O", 0.6144, 0.7162, 0.9267], ["O", 0.872, 0.1135, 0.8232], ["O", 0.221, 0.2918, 0.555], ["Mg", 0.846, 0.8619, 0.1684], ["O", 0.7886, 0.0229, 0.6055], ["Nb", 0.3623, 0.3124, 0.0404], ["Mg", 0.2107, 0.9702, 0.5376], ["N", 0.2591, 0.6039, 0.1612], ["O", 0.0753, 0.0556, 0.5999], ["N", 0.4964, 0.2505, 0.444]]}, "structure_after_r2scan": {"lattice_angstrom": [[11.52, -0.119, 0.143], [-0.119, 11.467, 0.077], [0.143, 0.077, 11.395]], "sites_fractional": [["Nb", 0.3954, 0.4915, 0.7404], ["Mg", 0.0953, 0.8346, 0.8297], ["Nb", 0.8869, 0.7301, 0.6472], ["Mg", 0.8794, 0.2992, 0.3674], ["Nb", 0.9457, 0.482, 0.6567], ["O", 0.0354, 0.6699, 0.3423], ["O", 0.8884, 0.0105, 0.0877], ["O", 0.4845, 0.8423, 0.7875], ["O", 0.7353, 0.2146, 0.3921], ["Mg", 0.0906, 0.6609, 0.1643], ["O", 0.122, 0.2015, 0.7613], ["Mg", 0.7751, 0.7788, 0.8729], ["O", 0.4054, 0.0627, 0.2538], ["N", 0.3403, 0.2971, 0.2032], ["Mg", 0.5906, 0.5063, 0.2274], ["Mg", 0.3667, 0.7458, 0.1744], ["O", 0.3194, 0.539, 0.6105], ["Mg", 0.7569, 0.6188, 0.3953], ["O", 0.7008, 0.9328, 0.8874], ["Mg", 0.2175, 0.0634, 0.8169], ["O", 0.2386, 0.1068, 0.44], ["O", 0.6815, 0.1622, 0.1001], ["O", 0.0342, 0.2477, 0.986], ["O", 0.1532, 0.8856, 0.4153], ["O", 0.6105, 0.3385, 0.2336], ["O", 0.6742, 0.7878, 0.4065], ["Mg", 0.0142, 0.5902, 0.9058], ["O", 0.2521, 0.8695, 0.1946], ["Nb", 0.2614, 0.0025, 0.2931], ["N", 0.1225, 0.407, 0.2872], ["O", 0.415, 0.4749, 0.0313], ["O", 0.3423, 0.5099, 0.3803], ["Mg", 0.6399, 0.4132, 0.7124], ["O", 0.8505, 0.6437, 0.9397], ["O", 0.996, 0.5394, 0.0858], ["O", 0.9194, 0.8145, 0.5017], ["O", 0.8386, 0.4643, 0.341], ["O", 0.9529, 0.2896, 0.6398], ["Mg", 0.4805, 0.212, 0.2731], ["Nb", 0.7451, 0.3015, 0.124], ["O", 0.0248, 0.4204, 0.8202], ["Nb", 0.2703, 0.4658, 0.2382], ["Nb", 0.0771, 0.2111, 0.5696], ["Mg", 0.3216, 0.7707, 0.8517], ["Mg", 0.6223, 0.7724, 0.2277], ["Nb", 0.5138, 0.8613, 0.447], ["Mg", 0.7725, 0.4897, 0.9105], ["Mg", 0.2596, 0.5597, 0.9781], ["Nb", 0.5344, 0.8844, 0.9548], ["O", 0.5294, 0.6419, 0.1489], ["O", 0.457, 0.3372, 0.7407], ["O", 0.8924, 0.2637, 0.1945], ["O", 0.163, 0.6946, 0.9108], ["Mg", 0.9777, 0.0842, 0.9563], ["O", 0.5952, 0.1477, 0.7317], ["O", 0.2406, 0.894, 0.74], ["Mg", 0.0351, 0.3742, 0.1198], ["Mg", 0.723, 0.0492, 0.7675], ["O", 0.022, 0.8206, 0.1772], ["O", 0.7841, 0.7117, 0.2187], ["O", 0.4927, 0.7391, 0.5573], ["O", 0.6073, 0.995, 0.4727], ["Mg", 0.8377, 0.5978, 0.1101], ["Mg", 0.2207, 0.4591, 0.5008], ["O", 0.8944, 0.9472, 0.324], ["Mg", 0.9989, 0.5087, 0.3714], ["Mg", 0.8916, 0.2846, 0.8211], ["N", 0.1373, 0.0774, 0.2175], ["O", 0.4792, 0.0349, 0.9202], ["O", 0.2581, 0.4442, 0.8316], ["O", 0.7364, 0.7347, 0.7097], ["Nb", 0.1484, 0.3108, 0.8787], ["O", 0.4106, 0.6179, 0.855], ["Nb", 0.0178, 0.8299, 0.3549], ["O", 0.8077, 0.4297, 0.752], ["Mg", 0.4653, 0.5771, 0.4948], ["Mg", 0.4035, 0.9427, 0.6845], ["N", 0.2918, 0.2098, 0.9157], ["Nb", 0.5456, 0.5795, 0.9871], ["Nb", 0.4628, 0.1823, 0.828], ["O", 0.3592, 0.1075, 0.7059], ["O", 0.5413, 0.5423, 0.6584], ["Mg", 0.7325, 0.0216, 0.0315], ["O", 0.0163, 0.211, 0.4149], ["Mg", 0.7723, 0.927, 0.4621], ["Mg", 0.172, 0.2294, 0.3173], ["O", 0.6259, 0.8938, 0.0975], ["Mg", 0.5662, 0.7092, 0.7116], ["N", 0.9932, 0.628, 0.7209], ["Mg", 0.93, 0.0137, 0.6961], ["O", 0.6033, 0.5206, 0.3977], ["O", 0.6076, 0.4834, 0.8728], ["O", 0.1071, 0.9771, 0.9301], ["O", 0.0536, 0.4697, 0.5278], ["Mg", 0.9536, 0.0927, 0.2307], ["O", 0.6912, 0.4983, 0.0812], ["O", 0.5055, 0.2643, 0.9685], ["Mg", 0.6715, 0.1392, 0.5485], ["O", 0.4, 0.8035, 0.0076], ["O", 0.2001, 0.3941, 0.0398], ["O", 0.8476, 0.5844, 0.5572], ["O", 0.9383, 0.8526, 0.7605], ["Nb", 0.6303, 0.343, 0.4275], ["O", 0.465, 0.8099, 0.3017], ["O", 0.8083, 0.3338, 0.9742], ["Mg", 0.1318, 0.937, 0.0949], ["O", 0.3773, 0.9358, 0.5164], ["O", 0.6854, 0.3272, 0.5784], ["Mg", 0.357, 0.1882, 0.5406], ["O", 0.6119, 0.7196, 0.9241], ["O", 0.8707, 0.1128, 0.829], ["O", 0.219, 0.2966, 0.5548], ["Mg", 0.8573, 0.8625, 0.1728], ["O", 0.7891, 0.0247, 0.6088], ["Nb", 0.3578, 0.3112, 0.0393], ["Mg", 0.2091, 0.9603, 0.558], ["N", 0.2539, 0.6072, 0.1554], ["O", 0.0715, 0.0493, 0.6088], ["N", 0.4941, 0.2607, 0.4482]]}, "run_times": ["r²SCAN and HSE06 on the channel's crystal in our DFT code (4 atoms): 11 s on 16 vCPUs (Intel Xeon).", "melt, quench and vibrations of the glass with PET-MAD, 6 runs (119 atoms): 837 to 2,247 s each on 4 vCPUs (AMD EPYC, Intel Xeon).", "r²SCAN relaxation of the glass in our DFT code, 6 runs (119 atoms): 185 to 485 s each on 16 vCPUs (AMD EPYC, Intel Xeon).", "levels of the glass in our DFT code, once with HSE06 and twice with dielectric-dependent PBE0, 6 runs (119 atoms): 297 to 604 s each on 16 vCPUs (AMD EPYC, Intel Xeon).", "melt and quench of the insulator on the channel with PET-MAD, 10 runs (303 atoms): 1,138 to 1,706 s each on 16 vCPUs (AMD EPYC, Intel Xeon).", "r²SCAN relaxation of the stack in our DFT code, 10 runs (393 atoms): 317 to 903 s each on 16 vCPUs (AMD EPYC, Intel Xeon)."]}